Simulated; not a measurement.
{"material": "amorphous SiO₂/largely crystalline HfO₂ with an oxide layer of 75% Ti and 25% Y", "family": "dipole layers between amorphous silica and largely crystalline hafnia", "design": {"dopant": "Ti", "codopant": "Y", "share": 25}, "added_cations_1e14_per_cm2": {"Ti": 5.44, "Y": 1.81}, "method": "Learned potentials made this structure. NEP89 quenched the two films, and PET-MAD relaxed them, and then, with every mass set to 25 u, melted the middle of the stack at 5000 K, held it at 3200 K for 4.5 ps, cooled it to 1400 K in 9 ps and then to 100 K, and relaxed it. r²SCAN at 500 eV (PAW, Γ point, dipole correction) then relaxed it for up to 12 steps, towards 0.12 eV/Å. Atoms tagged 0 stayed where the potentials put them, and those tagged 2 moved as one body. The undoped stacks' and crystalline oxides' values were calculated beforehand in the DFT code, with the same PAW files. A threshold shift is the vacuum step of a blank, which is the same stack with a layer of HfO₂, less this stack's.", "check_against_measurements": "This method missed its check: for six elements, differences between mean shifts were 0.32 V off, where 0.25 was allowed and predicting no change gives 0.44. That supports a large change's direction, and not its size. The other quantities are unchecked. Measured with Ti alone, in other stacks: about +0.25 V for 1 nm of its oxide (Maeng et al., Applied Physics Letters 96, 082905, 2010). Measured with Y alone, in other stacks: −0.14 V for 0.1 nm of its oxide, and −0.22 V for 0.7 nm (Zheng et al., IEEE Transactions on Electron Devices, 2022).", "limits": "There is no silicon channel, gate metal or fixed charge, and the layer was put at the interface by hand. The potentials have no explicit long-range electrostatics. PET-MAD's energies favour large dipoles more than r²SCAN's do, so it probably exaggerates differences between layers. The slab's free faces can set its gap. The melt's height is fixed by an assumed volume for each oxide, which the added thickness mostly repeats.", "note": "This is one small glass. Its step scatters from glass to glass by 0.6 to 1.2 V, depending on the layer, so only the mean of many is a prediction. A state's shares are as the DFT code divides it among the atoms, and another division would give other shares.", "zero_of_the_shifts": "The blank only adds HfO₂ to HfO₂, which should shift nothing, yet its vacuum step lies 0.26 ± 0.05 V from that of the stack with no layer, for an unknown cause. So the zero of these shifts is unsure by about that much, and those from the blank were mostly more negative than the measured ones. This layer's mean shift is negative from the blank and positive from the stack with no layer, so the calculation doesn't show which way it moves a threshold.", "threshold_shift_of_all_cells_V": {"mean": -0.105, "standard_error": 0.063, "cells": 127, "mean_from_the_stack_with_no_layer": 0.158}, "r2SCAN": {"vacuum_step_hafnia_less_silica_eV": -1.518, "slab_gap_eV": 3.61, "highest_filled_state_shares": {"Si": 0.0, "O": 0.95, "Hf": 0.05, "Ti": 0.0, "Y": 0.0}, "lowest_empty_state_shares": {"Si": 0.0, "O": 0.21, "Hf": 0.05, "Ti": 0.73, "Y": 0.0}, "threshold_shift_V": -0.334, "largest_force_left_eV_per_angstrom": 0.06, "dopants": {"Ti": {"effective_coordination_number": 4.16, "oxygen_bond_angstrom": 1.84, "share_of_its_oxygens_on_Si": 0.24, "share_of_its_oxygens_on_Hf": 0.52}, "Y": {"effective_coordination_number": 5.61, "oxygen_bond_angstrom": 2.257, "share_of_its_oxygens_on_Si": 0.0, "share_of_its_oxygens_on_Hf": 0.82}}, "Si_O_Si_bridges": 44, "oxygens_on_one_Si": 8, "O_O_bonds": 0}, "structure_from_the_learned_potentials": {"cell_angstrom": [10.5, 10.5, 29.0], "elements": "Si Si Si O O O O O Si O O O O O O O O O Si O Si O O O Si O O O O O Si O Si O O Si Si O Si Si Si O O O Si O O O Si O O Si O Si Si O O O O O O O O Si O O O Si Si O Si Si Hf O O Hf Hf O Hf O O O O O O Hf O Hf O Hf Hf O O Hf Hf O O O O Hf O O Hf O O O O Hf Hf Hf O Hf O O O O O Hf O O O O O Hf O Hf Hf O Hf O O O Hf O Hf O O O O O Hf O O O O Ti Ti O Ti Ti O O O O O O Ti Ti O Y O Y O O O O O", "tags": "10100011001001011011010010101011010110001111011001101101000110010101100012212221222112122222121212221112112111221111212111212122111122222121112111111111111111111111111", "positions_angstrom": [[6.813, 10.313, 11.571], [5.356, 6.507, 5.899], [5.577, 1.431, 9.256], [4.18, 5.397, 5.738], [1.628, 4.806, 5.666], [1.114, 8.47, 7.833], [4.496, 1.677, 10.474], [2.15, 3.209, 14.553], [8.049, 5.33, 6.111], [6.78, 2.412, 8.564], [1.754, 9.452, 17.789], [6.089, 2.103, 6.047], [2.906, 4.525, 7.962], [5.05, 6.594, 12.25], [0.042, 10.028, 6.034], [8.407, 10.382, 11.79], [6.448, 8.788, 11.928], [6.75, 5.894, 5.305], [2.798, 5.617, 9.152], [6.086, 0.749, 12.683], [1.043, 8.726, 6.241], [5.549, 7.732, 9.827], [2.514, 9.02, 5.681], [9.442, 9.755, 8.367], [0.681, 1.772, 9.476], [4.476, 9.098, 7.585], [3.022, 9.976, 11.597], [7.927, 3.803, 6.619], [1.178, 8.687, 13.169], [8.487, 1.21, 6.816], [0.242, 4.655, 10.356], [2.045, 1.018, 9.831], [0.017, 8.71, 8.991], [10.326, 4.808, 11.903], [3.513, 2.834, 6.025], [3.095, 1.04, 11.048], [9.552, 1.022, 11.85], [0.571, 7.324, 5.58], [4.574, 1.642, 6.398], [4.758, 7.742, 8.419], [3.2, 3.156, 13.292], [8.948, 2.318, 12.607], [6.438, 0.243, 10.017], [3.395, 8.006, 16.137], [0.358, 5.767, 6.019], [0.933, 3.312, 9.84], [0.86, 8.929, 10.4], [5.62, 6.753, 7.481], [9.351, 6.058, 8.545], [1.344, 5.756, 9.881], [9.278, 4.869, 9.626], [4.083, 9.208, 6.004], [3.805, 5.24, 10.361], [3.629, 5.964, 11.814], [9.804, 0.37, 7.238], [9.578, 7.435, 9.321], [4.896, 7.964, 5.28], [0.142, 5.61, 7.64], [4.504, 1.344, 8.003], [9.881, 1.343, 10.309], [1.482, 6.042, 14.766], [0.369, 1.413, 7.943], [4.37, 0.25, 5.58], [6.155, 7.336, 11.302], [9.456, 5.36, 5.284], [2.642, 7.266, 11.685], [3.315, 7.041, 8.585], [1.894, 8.739, 11.683], [5.631, 1.345, 14.124], [8.207, 6.273, 7.431], [3.06, 4.377, 6.339], [7.349, 2.369, 7.027], [6.575, 7.87, 18.338], [9.898, 5.291, 23.664], [6.401, 8.098, 23.72], [4.648, 10.299, 19.613], [1.151, 9.249, 23.288], [9.9, 0.04, 23.665], [8.149, 3.998, 23.293], [7.43, 6.325, 11.393], [1.15, 7.779, 21.898], [1.148, 5.254, 21.706], [2.898, 5.291, 23.66], [2.905, 1.247, 20.025], [4.978, 0.19, 15.062], [2.9, 1.415, 22.19], [4.73, 8.973, 18.008], [8.152, 9.248, 23.293], [6.397, 2.848, 23.72], [6.399, 1.412, 22.195], [1.149, 3.999, 23.288], [8.147, 2.527, 21.906], [4.143, 0.966, 17.808], [2.9, 6.665, 22.19], [8.734, 2.508, 14.551], [4.658, 0.004, 21.707], [6.377, 6.442, 19.938], [2.901, 8.101, 23.715], [4.655, 5.255, 21.708], [4.65, 3.998, 23.29], [10.004, 9.264, 19.437], [2.793, 3.947, 19.837], [8.263, 10.392, 19.52], [8.15, 7.778, 21.904], [8.248, 6.628, 18.131], [9.96, 3.946, 19.109], [8.149, 5.251, 21.71], [1.12, 10.478, 19.557], [8.173, 5.205, 19.568], [2.881, 7.849, 18.476], [4.652, 7.779, 21.902], [9.897, 1.412, 22.193], [2.931, 6.436, 20.056], [7.583, 4.128, 17.828], [9.9, 1.178, 20.09], [6.342, 6.956, 16.24], [8.149, 0.002, 21.71], [3.591, 10.093, 16.303], [6.399, 5.289, 23.667], [4.464, 6.374, 18.041], [3.942, 5.054, 15.628], [9.563, 3.36, 16.296], [1.148, 0.004, 21.706], [6.425, 2.647, 18.475], [9.903, 8.1, 23.716], [4.614, 5.02, 19.64], [4.653, 9.249, 23.291], [1.147, 2.528, 21.899], [1.111, 5.262, 19.499], [7.967, 9.216, 17.827], [6.285, 1.21, 19.923], [6.403, 3.904, 19.999], [6.401, 6.662, 22.194], [4.65, 2.529, 21.901], [9.899, 6.663, 22.192], [6.4, 0.039, 23.669], [2.901, 0.041, 23.659], [9.37, 7.014, 13.235], [2.898, 2.851, 23.714], [1.2, 6.759, 18.15], [2.835, 2.554, 18.393], [6.456, 9.213, 19.868], [9.9, 2.85, 23.717], [8.237, 1.524, 18.125], [2.662, 2.119, 12.182], [2.15, 4.643, 15.649], [8.725, 5.554, 12.493], [2.937, 9.182, 19.98], [0.652, 10.389, 14.34], [9.828, 2.54, 17.917], [9.747, 6.648, 15.874], [4.657, 3.542, 18.116], [1.802, 4.126, 17.43], [9.908, 6.242, 20.138], [0.107, 8.917, 15.42], [6.894, 1.973, 14.951], [0.225, 7.348, 14.428], [4.573, 6.621, 16.196], [0.381, 0.53, 12.604], [8.087, 5.441, 16.117], [0.981, 1.596, 18.094], [10.015, 8.171, 17.465], [9.831, 0.945, 15.01], [2.185, 0.325, 15.185], [3.261, 4.715, 12.788], [4.618, 2.59, 13.834], [8.244, 4.589, 14.025]]}, "structure_after_r2SCAN": {"cell_angstrom": [10.5, 10.5, 29.0], "elements": "Si Si Si O O O O O Si O O O O O O O O O Si O Si O O O Si O O O O O Si O Si O O Si Si O Si Si Si O O O Si O O O Si O O Si O Si Si O O O O O O O O Si O O O Si Si O Si Si Hf O O Hf Hf O Hf O O O O O O Hf O Hf O Hf Hf O O Hf Hf O O O O Hf O O Hf O O O O Hf Hf Hf O Hf O O O O O Hf O O O O O Hf O Hf Hf O Hf O O O Hf O Hf O O O O O Hf O O O O Ti Ti O Ti Ti O O O O O O Ti Ti O Y O Y O O O O O", "tags": "10100011001001011011010010101011010110001111011001101101000110010101100012212221222112122222121212221112112111221111212111212122111122222121112111111111111111111111111", "positions_angstrom": [[6.736, 10.467, 11.593], [5.356, 6.507, 5.899], [5.548, 1.501, 9.253], [4.18, 5.397, 5.738], [1.628, 4.806, 5.666], [1.114, 8.47, 7.833], [4.466, 1.876, 10.429], [2.206, 3.538, 14.579], [8.049, 5.33, 6.111], [6.78, 2.412, 8.564], [1.675, 10.197, 17.545], [6.089, 2.103, 6.047], [2.906, 4.525, 7.962], [5.063, 6.715, 12.242], [0.042, 10.028, 6.034], [8.322, 10.577, 11.826], [6.366, 8.948, 11.982], [6.75, 5.894, 5.305], [2.813, 5.622, 9.147], [6.022, 0.993, 12.625], [1.043, 8.726, 6.241], [5.516, 7.858, 9.826], [2.514, 9.02, 5.681], [9.442, 9.755, 8.367], [0.607, 1.846, 9.467], [4.476, 9.098, 7.585], [3.073, 10.153, 11.539], [7.927, 3.803, 6.619], [1.213, 9.006, 13.065], [8.487, 1.21, 6.816], [0.252, 4.739, 10.398], [1.982, 1.143, 9.871], [0.017, 8.71, 8.991], [10.377, 5.026, 11.936], [3.513, 2.834, 6.025], [3.085, 1.231, 11.036], [9.403, 1.274, 11.742], [0.571, 7.324, 5.58], [4.574, 1.642, 6.398], [4.758, 7.742, 8.419], [3.194, 3.386, 13.278], [8.833, 2.611, 12.45], [6.344, 0.299, 10.034], [3.249, 8.654, 15.951], [0.358, 5.767, 6.019], [0.883, 3.371, 9.888], [0.868, 9.031, 10.362], [5.62, 6.753, 7.481], [9.351, 6.058, 8.545], [1.369, 5.797, 9.879], [9.272, 4.92, 9.678], [4.083, 9.208, 6.004], [3.836, 5.32, 10.367], [3.63, 6.131, 11.771], [9.804, 0.37, 7.238], [9.6, 7.431, 9.334], [4.896, 7.964, 5.28], [0.142, 5.61, 7.64], [4.504, 1.344, 8.003], [9.711, 1.474, 10.174], [1.37, 6.467, 14.462], [0.369, 1.413, 7.943], [4.37, 0.25, 5.58], [6.125, 7.512, 11.295], [9.456, 5.36, 5.284], [2.685, 7.454, 11.62], [3.315, 7.041, 8.585], [1.945, 8.928, 11.607], [5.678, 1.681, 14.047], [8.207, 6.273, 7.431], [3.06, 4.377, 6.339], [7.349, 2.369, 7.027], [6.496, 8.665, 18.077], [9.804, 6.128, 23.41], [6.308, 8.935, 23.466], [4.555, 11.082, 19.375], [1.058, 10.086, 23.035], [9.806, 0.878, 23.411], [8.055, 4.836, 23.039], [7.429, 6.554, 11.267], [1.056, 8.616, 21.644], [1.055, 6.092, 21.452], [2.805, 6.128, 23.406], [2.824, 2.047, 19.791], [5.051, 0.57, 15.031], [2.806, 2.252, 21.936], [4.624, 9.691, 17.808], [8.058, 10.085, 23.039], [6.303, 3.686, 23.466], [6.305, 2.249, 21.941], [1.056, 4.836, 23.034], [8.054, 3.365, 21.653], [4.017, 1.692, 17.57], [2.807, 7.502, 21.936], [8.735, 2.995, 14.389], [4.564, 0.842, 21.453], [6.281, 7.256, 19.68], [2.807, 8.938, 23.461], [4.562, 6.092, 21.454], [4.556, 4.836, 23.036], [9.924, 10.06, 19.198], [2.699, 4.736, 19.586], [8.179, 11.173, 19.267], [8.057, 8.615, 21.65], [8.139, 7.408, 17.863], [9.87, 4.748, 18.866], [8.055, 6.089, 21.456], [1.052, 11.245, 19.301], [8.078, 6.014, 19.311], [2.793, 8.577, 18.259], [4.559, 8.616, 21.648], [9.804, 2.25, 21.939], [2.85, 7.223, 19.832], [7.483, 4.922, 17.575], [9.819, 2.0, 19.813], [6.242, 7.687, 16.006], [8.055, 0.84, 21.456], [3.488, 10.727, 16.139], [6.306, 6.126, 23.413], [4.346, 7.084, 17.804], [3.927, 5.724, 15.377], [9.486, 3.964, 16.113], [1.054, 0.841, 21.452], [6.358, 3.437, 18.262], [9.809, 8.938, 23.462], [4.522, 5.786, 19.407], [4.56, 10.086, 23.037], [1.054, 3.365, 21.645], [1.005, 6.034, 19.279], [7.899, 9.992, 17.578], [6.174, 2.014, 19.699], [6.34, 4.708, 19.772], [6.308, 7.5, 21.94], [4.557, 3.367, 21.647], [9.805, 7.501, 21.938], [6.307, 0.876, 23.415], [2.808, 0.879, 23.405], [9.325, 7.405, 13.061], [2.804, 3.688, 23.46], [1.122, 7.501, 17.931], [2.768, 3.315, 18.155], [6.381, 10.018, 19.608], [9.806, 3.688, 23.464], [8.132, 2.29, 17.914], [2.68, 2.306, 12.194], [2.166, 5.173, 15.385], [8.766, 5.885, 12.346], [2.84, 9.972, 19.74], [0.628, 10.865, 14.167], [9.765, 3.26, 17.757], [9.716, 7.195, 15.749], [4.583, 4.285, 17.906], [1.754, 4.859, 17.157], [9.808, 7.064, 19.875], [-0.001, 9.448, 15.21], [6.954, 2.344, 14.808], [0.156, 7.817, 14.254], [4.48, 7.311, 15.964], [0.291, 0.84, 12.418], [7.964, 6.129, 15.836], [0.931, 2.344, 17.858], [9.907, 8.848, 17.273], [9.947, 1.536, 14.879], [2.235, 0.836, 14.807], [3.172, 4.94, 12.764], [4.659, 2.924, 13.78], [8.183, 5.018, 13.86]]}, "run_times": ["melt and quench of 2 cells with the learned potential PET-MAD, 64 runs (167 atoms): 3,027 to 7,310 s each on 4 vCPUs (AMD EPYC, Intel Xeon).", "r²SCAN relaxation, 128 runs (167 atoms): 113 to 884 s each on 16 vCPUs (AMD EPYC, Intel Xeon).", "HSE06 single point, 4 runs (167 atoms): 478 to 940 s each on 16 vCPUs (AMD EPYC, Intel Xeon)."]}